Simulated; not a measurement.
{"formula": "BaTiO3", "space_group": "Amm2", "property": "quasiparticle band gap", "method": {"name": "G₀W₀ from r²SCAN with the DFT code's correction for the incomplete basis, without phonons or spin–orbit coupling, but for the values that name the coupling", "program": "The DFT code, with the basis correction from", "known_error": "In our tests on 28 compounds of Ti, V or Cr, G₀W₀ from r²SCAN with the basis correction and the self-energy's diagonal alone missed 9 measured band gaps by 0.3 eV on average (by 6% in the median) and by 0.9 at worst, and was too wide in 7 and too narrow in 2. It lay from 0.27 eV below to 2.61 eV above the 19 measured optical gaps, which excitons can lower, and differed from them by 32% in the median. Spin–orbit coupling was included in 24 of those tests."}, "notes": ["For the gap with spin–orbit coupling, each band edge is moved as the coupling moves it in r²SCAN.", "Excitons absorb light below this gap: by some tens of meV in a covalent semiconductor, by up to several tenths of an eV in an oxide, and by 1 to 4 eV where molecular ions or separate groups, such as NO₂⁻ or VO₄³⁻, hold them.", "Coordinates of k are in the reciprocal axes of the conventional cell."], "values": {"band_gap_eV": 3.86, "gap_type": "indirect", "valence_top_at": "zone-boundary point k = (0.5, 0, 1)", "conduction_bottom_at": "Γ", "least_direct_gap_eV": 4.34, "least_direct_gap_at": "Γ", "numerical_error_eV": 0.25, "quasiparticle_weight_at_valence_top": 0.74, "quasiparticle_weight_at_conduction_bottom": 0.75, "gap_between_the_same_states_in_r²SCAN_eV": 2.66, "gap_between_the_same_states_with_bare_exchange_eV": 14.6, "band_gap_with_spin_orbit_eV": 3.86, "least_direct_gap_with_spin_orbit_eV": 4.31}, "measured": ["Measured on BaTiO3 (P4mm): band gap 3.3 eV (n-type).", "Measured on BaTiO3 (tetragonal perovskite): band gap 3.2 eV (approximate value).", "Measured on BaTiO3 (tetragonal, P4mm): smallest direct gap 3.05 eV (single crystal, 298 K, from k^2 extrapolation, optical absorption edge).", "Measured on BaTiO3 (tetragonal, P4mm): smallest direct gap 3.13 eV (single crystal, 298 K, from k^2 extrapolation, optical absorption edge).", "Measured on BaTiO3 (P4mm): smallest direct gap 3.05 eV (298 K, optical absorption)."], "structure": {"cell": {"a": 3.963, "b": 5.716, "c": 5.749}, "sites": [["Ba", "2a", 0, 0, 0], ["Ti", "2b", 0.5, 0, 0.4844], ["O", "2a", 0, 0, 0.5181], ["O", "4e", 0.5, 0.243, 0.2713]], "relaxed_in": "r²SCAN", "starting_structure": "a measured one from the Crystallography Open Database"}, "ground_state": {"method": "r²SCAN", "program": "dft", "energy_above_hull_meV_per_atom": 0, "band_gap_eV": 2.66, "magnetic_order": "none"}, "notes_on_the_results": {"notes": ["On 128 k-points, with the screening and the empty bands cut off at 100 eV, G₀W₀'s gap is an unconverged 3.91 eV between the final edge states. Extrapolating the mesh, from 32 and 128 points, changes that by 0.00 eV. The DFT code's own correction for the incomplete basis, taken from two further runs on that finer mesh, one without it and one with it and with the program's own choice of bands and screening cutoff, changes it by −0.05 eV. The numerical error is about ±0.25 eV, mostly from the basis. The basis's share of that error isn't measured for this crystal, but is taken as 40% of the correction, and at least 0.25 eV.", "The compact d levels of Ti converge very slowly with the basis in GW, so where they form a band edge, the gap rests on the DFT code's correction for that basis, and may be off by a few tenths of an eV. Its accuracy isn't established for Ti, where the error may be larger.", "Spin–orbit coupling changes r²SCAN's gap by under 0.02 eV.", "As is usual, this G₀W₀ takes only the self-energy's diagonal, and linearises the quasiparticle equation. The weights Z are from the runs without the basis correction.", "The DFT code gives the quasiparticle levels and their correction for the basis, and our own scripts extrapolate them in k-points and interpolate them onto a denser mesh of k-points."]}, "run_times": {"this_property": ["G₀W₀@r²SCAN quasiparticle energies with their ground state, 2 runs (5 atoms, 168 bands, 100 eV screening cutoff): 8 s (32 k-points) and 31 s (128 k-points) on 4 vCPUs (AMD EPYC).", "r²SCAN single point with band energies (5 atoms, 128 k-points, bands at 25 k-points): 5 s on 4 vCPUs (AMD EPYC).", "G₀W₀@r²SCAN quasiparticle energies without the basis correction, with their ground state (5 atoms, 128 k-points, 168 bands, 100 eV screening cutoff): 29 s on 4 vCPUs (Intel Xeon).", "G₀W₀@r²SCAN quasiparticle energies with the basis correction, with their ground state (5 atoms, 128 k-points, 128 bands, 100 eV screening cutoff): 34 s on 4 vCPUs (Intel Xeon).", "r²SCAN+SOC single point with band energies (5 atoms, 128 k-points, with a search for the band edges over many further k-points): 6 s on 16 vCPUs (AMD EPYC).", "Together these used 8.7 vCPU-minutes."]}}